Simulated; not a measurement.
{"formula": "La2Ir4Ge3P", "space_group": "P-4m2", "property": "Bader charges", "method": {"name": "r²SCAN, with Bader's analysis of the density", "program": "our DFT code", "known_error": "In our tests on over 100 crystals, our DFT code's and VASP's mean charges of an element differed by 0.01 e in the median, and by about 0.3 e at most, in perchlorates, where our DFT code's match a calculation with all the electrons."}, "notes": ["Sites are numbered by element in the order of the structure's list, and are given only where an element's atoms differ by 0.05 e or more.", "A Bader charge is not an oxidation state: in a salt it's usually smaller, and in an alloy it also counts how the atoms share the space.", "Our own script averages the atoms' charges, and gives any maximum of the density on a bond between two like atoms of a non-metal or metalloid to those atoms.", "Electrons between the atoms, as in an electride, count as an atom's unless the density has a maximum there.", "The values leave out spin–orbit coupling."], "structure": {"cell": {"a": 4.298, "c": 9.937}, "sites": [["La", "2g", 0, 0.5, 0.2608], ["Ir", "1a", 0, 0, 0], ["Ir", "1b", 0.5, 0.5, 0], ["Ir", "2g", 0, 0.5, 0.615], ["Ge", "1c", 0.5, 0.5, 0.5], ["Ge", "2g", 0, 0.5, 0.8681], ["P", "1d", 0, 0, 0.5]], "relaxed_in": "r²SCAN", "starting_structure": "a calculated one from the Alexandria database"}, "values": {"mean_charges_e": {"La": 1.64, "Ir": -0.96, "Ge": 0.28, "P": -0.27}, "charges_of_unlike_sites_e": {"Ir1": -0.86, "Ir2": -0.86, "Ir3": -1.07, "Ge1": 0.35, "Ge2": 0.25}, "mean_basin_volumes_Å3": {"La": 19.9, "Ir": 21.3, "Ge": 14.5, "P": 15.1}}, "ground_state": {"method": "r²SCAN", "program": "our DFT code", "energy_above_hull_meV_per_atom": 2, "magnetic_order": "none"}, "run_times": {"this_property": ["Our DFT code, r²SCAN single point with Bader charges (10 atoms, 486 k-points): 44 s on 4 vCPUs (AMD EPYC)."]}}